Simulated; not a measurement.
{"formula": "Ba3SbO", "space_group": "Pm-3m", "property": "plasma frequency and Fermi velocity", "method": {"name": "r²SCAN+rVV10", "program": "The DFT code and BoltzTraP2 26.3.1", "known_error": "In our tests on 28 metals, its plasma frequencies missed the measured ones by 13% in the median and were mostly too high, most of all in the magnets Fe and FeSn, at 1.7 and 2.6 times the measured."}, "notes": ["BoltzTraP2 interpolated the bands from 60 irreducible k-points. The sums over the Fermi surface are at 300 K, without spin–orbit coupling. The plasma frequency is Drude's, unscreened. All electrons are taken to have one mean free path λ, which isn't calculated. Correlations that make electrons heavier are left out."], "values": {"plasma_frequency_eV": 3.47, "rms_fermi_velocity_1e5_m_per_s": 5.22, "resistivity_times_mean_free_path_1e-16_ohm_m2": 22.0}, "structure": {"cell": {"a": 5.37}, "sites": [["Ba", "3c", 0, 0.5, 0.5], ["Sb", "1a", 0, 0, 0], ["O", "1b", 0.5, 0.5, 0.5]], "relaxed_in": "r²SCAN+rVV10", "starting_structure": "a calculated one from the Alexandria database"}, "ground_state": {"method": "r²SCAN+rVV10", "program": "dft", "energy_above_hull_meV_per_atom": 29, "magnetic_order": "none"}, "notes_on_the_results": {"notes": ["On their own k-mesh, these sums have 0.52 states per eV and atom at the Fermi level."]}, "run_times": {"this_property": ["r²SCAN+rVV10 single point with band energies, 2 runs (5 atoms, 500 k-points): 9 s (bands at 60 k-points) and 10 s (bands at 28 k-points) on 4 vCPUs (AMD EPYC).", "r²SCAN+rVV10 single point with band energies (5 atoms, 500 k-points, bands at 320 k-points): 9 s on 16 vCPUs (AMD EPYC).", "BoltzTraP2, band interpolation and Boltzmann transport, 2 runs (5 atoms, 5 bands): 4 s (28 irreducible k-points) and 4 s (60 irreducible k-points) on 4 vCPUs (AMD EPYC).", "Together these used 4.2 vCPU-minutes."]}}